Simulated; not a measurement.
{"film": "amorphous In–Ga oxide (In:Ga = 1:5)", "defect": "an added water molecule", "series": "Water molecules in amorphous In–Ga oxide (In:Ga = 1:5), from site to site", "method": "Plane-wave PAW DFT in our DFT code, at the one k-point (¼, ¼, ¼) and at the film's own fixed lattice. r²SCAN found the structures, with the middle of a smooth cutoff at 330 eV in the searches and then at 540 eV. HSE06, DD-PBE0 and HISS are single points at those structures, at 510 eV. DD-PBE0 has 1/ε∞ = 0.298 of exact exchange, by the film's calculated ε∞, and HISS is a double range-separated hybrid. An even number of electrons was relaxed without spin, and then tested for a lower magnetic state in r²SCAN, but not in the hybrids. \"HSE06, relaxed\" is no single point, but has each structure converged again in HSE06. At each charge DFT relaxed starting structures about the site. Where a first round of those gave a form of the wanted sort, with an even number of electrons, a learned potential proposed more. The lowest form of that sort was taken, which needn't be the lowest in the cell. Where hops were searched, it then settled, step by step, into any lower minimum that it reaches with its charge kept, either over less than 0.2 eV or, if that minimum is no hop away, by a way no higher than its lowest hop. The film wasn't annealed about it. Only the neutral molecule was searched, whole or split into two hydroxyls. For those, each H in turn was also tried on every O within 6 Å of the chosen one, so they needn't be neighbours. The first starts lay within about 3.5 Å of the chosen O, and were followed wherever they relaxed to. No dispersion correction was added, which would lower a molecule's energy in the film. Its turning and rattling are treated as harmonic vibrations, which is crude in a wide void. A formation energy counts from the free molecule at rest. The edges are from a 2×2×2 mesh through Γ. Electrons that spread over more than a quarter of the atoms are the band's, and give no value. Atoms' charges and spins, lengths and harmonic wavenumbers are r²SCAN's, the last with all but the defect's own atoms held. A free energy adds the ideal gases, those atoms' modes and an O₂'s spin states, less the chosen O's three modes for each O of the film that those atoms include or replace, and no other change in the film's vibrations or edges. To see whether the glass itself had relaxed, each of r²SCAN's forms was undone and relaxed, which can miss a gain. A form one hop away wasn't, and may include one. It's the end of a hop that was recorded, and others may end lower. In, Ga and Zn count as bonded to O, F or N within 2.65, 2.35 and 2.5 Å, and to Cl within 0.35 more. Two anions are bonded within 2.1 Å, or 2.3 with Cl. A metal's count of O leaves out an added O₂. Its bond to O is broken or made if it passes that length by 0.15 Å on both sides. Coordinates are in Å from the middle of the defect's anions, or from the O that has most of a lone hole, as are a form's distances to the chosen site and to other forms. The film's change leaves out any atom that is added or taken out, with its bonds.", "film's_making": "The film is modelled by 8 cubic, periodic and stoichiometric cells of 180 atoms, with no surface and no hydrogen of their own. A learned potential cooled each from a melt, at 10 K/ps from 1,900 to 700 K, at no pressure. r²SCAN relaxed the cells to zero pressure, though a cube keeps a shear stress of about 1 GPa, and aged them: it put a vacancy (neutral, and +2) or a proton at each O, or a hydride beside each metal atom, relaxed, undid that and relaxed again, and kept any form that was over 0.04 eV lower with no O–O or metal–metal bond. A wider search can still find lower ones. A sputtered or ALD film isn't made so, and its structure may differ.", "known_errors": "At 30 sites of ten such defects in three compositions, r²SCAN's search was repeated with up to twice the starts and other random shakes. Of their 55 forms, 51 kept their energy within 0.05 eV. The other four differed by 0.3 to 0.5 eV (20 to 35% of r²SCAN's mean gap), two each way, so a search can miss a lower form. In cells four times as large, relaxed again in r²SCAN at the lower cutoff and with no new search, 55 formation energies moved by 0.13 eV, and 39 levels by 0.12 (root mean squares; both about 9% of that gap). Those of charged added O, of two holes and of two trapped electrons moved by up to 0.5. At the same structures, 16 r²SCAN levels differed in VASP by 0.04 eV, and 47 formation energies by 0.08 (root mean squares; 3 and 6% of that gap).", "lab_check": "No energy or level of this defect in an amorphous film was compared with a measurement, so those and their trends with composition are unchecked. In crystals, the enthalpies of making Zn(OH)₂, GaOOH and In(OH)₃ from their metals' oxides and water vapour were compared with measured ones, at 298 K and with r²SCAN's harmonic modes. HSE06's were 20% off (0.14 eV for each H₂O; a root mean square), within our bar of 0.2 eV, DD-PBE0's 19%, HISS's 18% and r²SCAN's 6%. HSE06's changes between metals were off by 97% of the measured changes (0.2 eV), which misses our bar of 50%, mostly as it binds GaOOH's water too weakly. The other hybrids' were about as far off, and r²SCAN's by 25%.", "cell": {"atoms": "In12 Ga60 O108", "side_Å": 13.13, "film's_density_g/cm³": 5.5}, "site": "cell 6, site 125, an O that was chosen beside its cell's widest void", "cell's_gap_eV": {"r²SCAN": 1.68, "HSE06": 2.79, "DD-PBE0": 3.98, "HISS": 3.78, "HSE06, relaxed": 2.84}, "charges": [{"charge": "0", "starting_structures": "188", "it_is": "two hydroxyls", "its_anions": [{"atom": "O", "its_metals_(and_how_many_O_each_has)": "Ga at 1.92 Å (4 O), In at 2.15 Å (5 O)", "Bader_charge_e": -1.29}, {"atom": "O", "its_metals_(and_how_many_O_each_has)": "Ga at 1.95 Å (5 O), In at 2.18 Å (5 O)", "Bader_charge_e": -1.26}], "hydrogen": [{"nearest_O_Å": 0.966, "next_O_Å": 2.48, "between_those_O_Å": 2.86, "nearest_O's_metals": "Ga at 1.95 Å (5 O), In at 2.18 Å (5 O)", "other_H_Å": 5.29, "Bader_charge_e": 0.58}, {"nearest_O_Å": 1.0, "next_O_Å": 1.66, "between_those_O_Å": 2.56, "nearest_O's_metals": "Ga at 1.92 Å (4 O), In at 2.15 Å (5 O)", "other_H_Å": 5.29, "Bader_charge_e": 0.63}], "from_the_chosen_site_Å": 1.4, "film's_change": {"furthest_move": "O by 1.43 Å", "move_over_0.5_Å": "12 O, 2 In and 2 Ga", "bonds_broken": "5 In–O and 2 Ga–O", "bonds_made": "3 In–O and 7 Ga–O"}, "its_own_atoms'_wavenumbers_cm⁻¹": [3738, 3059, 1268, 974, 838, 506, 496, 483, 377, 342, 257, 211], "formation_energy_eV": {"r²SCAN": -1.0, "HSE06": -0.63, "DD-PBE0": -0.66, "HISS": -0.68, "HSE06, relaxed": -0.63}, "to_add_for_a_free_energy_eV": {"against": "0.01 bar of H₂O"}, "lowest_form_of_the_other_sort": {"it_is": "a whole molecule", "its_anions": [{"atom": "O", "its_metals_(and_how_many_O_each_has)": "Ga at 2.11 Å (5 O)", "Bader_charge_e": -1.27}], "hydrogen": [{"nearest_O_Å": 0.989, "next_O_Å": 1.73, "between_those_O_Å": 2.7, "nearest_O's_metals": "Ga at 2.11 Å (5 O)", "other_H_Å": 1.602, "Bader_charge_e": 0.65}, {"nearest_O_Å": 0.975, "next_O_Å": 2.0, "between_those_O_Å": 2.9, "nearest_O's_metals": "Ga at 2.11 Å (5 O)", "other_H_Å": 1.602, "Bader_charge_e": 0.63}], "from_the_chosen_site_Å": 2.4, "film's_change": {"furthest_move": "O by 0.66 Å", "move_over_0.5_Å": "1 O", "bonds_broken": "1 In–O"}, "its_own_atoms'_wavenumbers_cm⁻¹": [3548, 3227, 1620, 821, 743, 590, 348, 202, 158], "formation_energy_eV": {"r²SCAN": -0.68, "HSE06": -0.4, "DD-PBE0": -0.43, "HISS": -0.53, "HSE06, relaxed": -0.4}, "to_add_for_a_free_energy_eV": {"against": "0.01 bar of H₂O"}}}], "two_hydroxyls_over_the_whole_molecule_eV": {"r²SCAN": -0.32, "HSE06": -0.23, "DD-PBE0": -0.23, "HISS": -0.15, "HSE06, relaxed": -0.23}, "notes": ["At charge 0, the film doesn't go back once the defect is undone, but in r²SCAN stays 0.38 eV over where it began."], "note_on_the_runs": "A run of rough relaxations has up to four, with the time of all and the steps of the longest.", "run_times": ["rough r²SCAN relaxations of a search, in our DFT code, 52 runs (180 to 183 atoms): 87 to 3,006 s each on 4 vCPUs (AMD EPYC, Intel Xeon).", "relaxations with a learned potential, and not DFT (183 atoms): 10 s on one shared H100.", "r²SCAN relaxation and single point, in our DFT code, 4 runs (180 to 183 atoms): 213 to 402 s each on 8 vCPUs (AMD EPYC, Intel Xeon).", "single points in HSE06, DD-PBE0, HISS, with the search for lower states, in our DFT code, 3 runs (180 to 183 atoms): 42 to 51 s each on one H100.", "HSE06 relaxation and single point, in our DFT code, 3 runs (180 to 183 atoms): 24 to 28 s each on one H100.", "r²SCAN force constants by finite differences, in our DFT code, 3 runs (180 to 183 atoms): 285 to 2,104 s each on 8 vCPUs (AMD EPYC, Intel Xeon).", "the molecule H₂O in each method, with its modes, in our DFT code (3 atoms): 178 s on 8 vCPUs (AMD EPYC).", "single points in r²SCAN, HSE06, DD-PBE0, HISS, with the search for lower states, in our DFT code (180 atoms): 153 s on one H100.", "single points in HSE06, with the search for lower states, in our DFT code (180 atoms): 43 s on one H100."]}